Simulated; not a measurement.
{"material": "Pnma MoGe₂(101) on I4₁md NbAs(001)", "family": "joints between two conductors", "design": {"substrate": "NbAs", "film": "MoGe2", "fit": 1}, "method": "One abrupt interface between two stoichiometric slabs in vacuum, at 0 K, with the film strained to the substrate. Indices are on the axes of each space group's standard setting. Each crystal was relaxed beforehand in r²SCAN+rVV10 in VASP. The learned potential PET-MAD ranked its faces and endings, and with D3 chose the arrangement, and but for magnetic metals and some other magnets set the film's thinning and inner displacements and each slab's far face, which DFT holds as they are. On earlier builds of our DFT code (PAW, 480 eV, dipole correction), r²SCAN+rVV10 first relaxed up to 6 Å on each side of the interface, and the same atoms of each slab alone, for up to three pairs of endings. The reported pair is the one that then had the highest work of separation less the cost of its two cuts, which is the potential's less what the bare slabs gain in DFT. The (001) of NbAs is cut with its metal outermost. Wherever its bare slab's outer plane isn't yet wholly of As, the method starts that slab again with its outer bilayer slid and turned over, so that each Nb lies over an atom of As in the next bilayer, and each As over one of Nb. The film is then joined to the substrate again. PET-MAD, with D3, tries 48 placings of the two relaxed slabs as rigid bodies, and r²SCAN+rVV10 relaxes the best. That cell ends 0.49 J/m² above the first, so the first is reported. In the reported joined cell, NbAs's outer plane is still wholly of Nb. The other bare slab is the search's own, and may not be its lowest.", "check_against_measurements": {"summary": "The works were compared with published values for 30 pairs. The 6 pairs of solid elements, whose values rest on estimated surface energies, were 0.27 J/m² off (root mean square), but the 24 of a metal on a carbide, nitride or boride, mostly measured as liquid drops and then raised by 28% (the median by which the solid metals' calculated surface energies exceed their liquids' measured surface tensions), were 1.3 J/m² too high on average, and their differences hardly beat predicting none (1.15 against 1.26 J/m²). The work functions of 41 faces, nearly all of elements, were 0.31 eV off, and 0.11 eV too low on average. Works between other compounds, and the distance, are unchecked. About a fifth of the library was added after this comparison: most of its magnets, ordered alloys and semimetals, every crystal of over 24 atoms, and those with Pr, Nd or a noble gas.", "properties": {"work of separation": {"bar": "missed, with an error in a change of 1.18 J/m², against a bar of 0.45 and 1.44 for predicting no change", "least_change_taken_as_resolved": "1.45 J/m²"}, "contact potential": {"bar": "missed, with an error in a change of 0.41 eV, against a bar of 0.30 and 0.82 for predicting no change", "least_change_taken_as_resolved": "0.45 eV"}}}, "warnings": ["Nothing tests how far the two crystals would react in time, or whether this interface could be grown. Other faces, endings or oxygen contents can give very different values."], "caution": "Some of these results are doubtful; see the notes after them.", "substrate": {"formula": "NbAs", "space_group": "I4_1md", "lattice_lengths_A": [3.454, 3.454, 11.718], "face": "(001)", "cells_in_the_ending": 1, "outer_planes_before_relaxing": "Nb, As at 1.0 Å, Nb at 2.9 Å", "on_the_relaxed_bare_face": "each element's outermost atom lies at a depth of 0.0 Å for As and 1.0 Å for Nb", "bare_work_function_eV": 4.47}, "film": {"formula": "MoGe2", "space_group": "Pnma", "lattice_lengths_A": [6.334, 3.451, 8.56], "face": "(101)", "cells_in_the_ending": 1, "outer_planes_before_relaxing": "Ge, MoGe at 0.6 Å, MoGe at 1.4 Å, Ge at 2.0 Å", "on_the_relaxed_bare_face": "each element's outermost atom lies at a depth of 0.0 Å for Ge and 0.6 Å for Mo", "note": "The lattice lengths are the unstrained crystal's, and the bare levels the strained film's.", "bare_work_function_eV": 4.7}, "fit": "1 cell of MoGe₂(101) on 3 of NbAs(001), with [010] along [010], in 35.8 Å² and 60 atoms; the film is strained by +0.1% and −2.7% in the plane and +0.8% along its normal", "values": {"work_of_separation_J_per_m2": 2.5, "shortest_distance_across_A": 2.52, "contact_potential_eV": 0.23}, "standard_errors": {"work_of_separation_J_per_m2": 0.2, "contact_potential_eV": 0.04}, "definitions": {"work_of_separation_J_per_m2": "The energy to part the interface into two relaxed slabs, with the film still strained.", "shortest_distance_across_A": "The shortest distance between an atom of the substrate and one of the film.", "contact_potential_eV": "The film's work function less the substrate's, on the bare faces that join.", "standard_errors": "Rough allowances for tied endings, a field in a slab, charge in r²SCAN's bands or a semimetal's gap on the k-mesh. They aren't statistical, and leave out the method's own error."}, "search": ["the learned potential PET-MAD, with D3's dispersion, relaxed 30 placings of 3 pairs of endings, and has a work of separation of 4.39 J/m² for this one, against its own bare slabs", "NbAs ends, before relaxing and in one cell of its face, in Nb, As at 1.0 Å, Nb at 2.9 Å", "MoGe₂ ends, before relaxing and in one cell of its face, in Ge, MoGe at 0.6 Å, MoGe at 1.4 Å, Ge at 2.0 Å"], "other_endings": ["ranked 0.24 J/m² behind, before the first pair was started again, was the pair with MoGe₂ ending in MoGe, Ge at 0.6 Å, Ge at 1.3 Å, MoGe at 1.8 Å", "ranked 0.44 J/m² behind, before the first pair was started again, was the pair with MoGe₂ ending in Ge, MoGe at 0.5 Å, MoGe at 1.3 Å, Ge at 1.8 Å", "only the first pair of endings was started again, so the others' values aren't given", "another pair of endings tied with the first, in that ranking or in the potential's alone"], "bonding": "shortest distance across 2.52 Å (Ge–Nb, the film's atom first); contacts within 1.17 times their covalent radii and 0.7 Å of both atoms' shortest: Ge–Nb 16.8 per nm² at 2.52–2.95 Å, Mo–Nb 8.4 per nm² at 2.88–3.28 Å, Mo–As 2.8 per nm² at 2.99 Å", "structure": {"cell_A": [[3.454, 0.0, 0.0], [0.0, 10.361, 0.0], [0.0, 0.0, 40.32]], "symbols": "As Nb As Nb As Nb As Nb As Nb As Nb As Nb As Nb As Nb As Nb As Nb As Nb Ge Ge Mo Mo Ge Ge Ge Mo Ge Ge Mo Ge Ge Ge Mo Mo Ge Ge Ge Mo Ge Ge Mo Ge Ge Ge Mo Mo Ge Ge Ge Mo Ge Ge Mo Ge", "substrate_atoms": 24, "positions_from_the_learned_potential_A": [[1.72, 1.72, 7.25], [0.0, 10.35, 8.18], [0.0, 1.72, 10.17], [1.73, 10.36, 11.15], [3.45, 0.02, 13.09], [1.73, 1.73, 14.05], [1.73, 3.37, 16.08], [3.45, 1.65, 17.17], [1.72, 5.17, 7.25], [0.0, 3.45, 8.18], [0.0, 5.17, 10.17], [1.73, 3.45, 11.15], [3.45, 3.44, 13.1], [1.73, 5.14, 14.08], [1.73, 6.93, 15.95], [3.45, 5.22, 16.84], [1.72, 8.63, 7.25], [0.0, 6.9, 8.18], [0.0, 8.63, 10.17], [1.73, 6.9, 11.15], [3.45, 6.89, 13.1], [1.73, 8.65, 14.03], [1.73, 0.07, 16.0], [3.45, 8.63, 16.77], [0.0, 1.63, 33.07], [3.44, 6.04, 32.75], [1.72, 10.18, 32.39], [3.45, 3.85, 31.63], [1.72, 7.66, 31.8], [1.73, 2.02, 31.24], [3.45, 9.44, 30.59], [3.45, 6.71, 29.99], [1.72, 4.72, 29.92], [3.45, 2.47, 29.26], [1.72, 0.47, 29.13], [1.72, 8.09, 28.59], [3.45, 5.18, 27.92], [3.45, 9.8, 27.51], [1.72, 3.3, 27.44], [3.45, 7.45, 26.59], [1.72, 0.95, 26.52], [1.72, 5.59, 26.12], [3.45, 2.69, 25.45], [3.45, 10.32, 24.86], [1.72, 8.32, 24.78], [3.45, 6.1, 24.11], [1.72, 4.1, 24.03], [1.72, 1.33, 23.39], [3.45, 8.84, 22.77], [3.45, 3.06, 22.39], [1.72, 6.97, 22.32], [3.45, 0.72, 21.39], [1.73, 4.59, 21.48], [1.72, 9.2, 20.91], [3.45, 6.35, 20.39], [3.45, 3.57, 19.84], [1.73, 1.7, 19.42], [3.45, 9.77, 19.04], [1.73, 7.63, 18.84], [1.73, 5.0, 18.71]], "relaxed_positions_A": [[1.72, 1.72, 7.25], [0.0, 10.35, 8.18], [0.0, 1.72, 10.17], [1.73, 10.36, 11.15], [3.45, 0.01, 13.1], [1.73, 1.73, 14.08], [1.73, 3.36, 16.12], [3.45, 1.65, 17.22], [1.72, 5.17, 7.25], [0.0, 3.45, 8.18], [0.0, 5.17, 10.17], [1.73, 3.45, 11.15], [3.45, 3.43, 13.11], [1.73, 5.12, 14.1], [1.73, 6.93, 15.98], [3.45, 5.23, 16.89], [1.72, 8.63, 7.25], [0.0, 6.9, 8.18], [0.0, 8.63, 10.17], [1.73, 6.9, 11.15], [3.45, 6.88, 13.11], [1.73, 8.65, 14.04], [1.73, 0.05, 16.04], [3.45, 8.64, 16.83], [0.0, 1.59, 33.15], [3.45, 5.99, 32.83], [1.73, 10.13, 32.47], [3.45, 3.8, 31.71], [1.72, 7.61, 31.88], [1.73, 1.98, 31.32], [3.45, 9.39, 30.68], [3.45, 6.67, 30.08], [1.73, 4.67, 30.0], [3.45, 2.43, 29.34], [1.73, 0.43, 29.22], [1.72, 8.04, 28.67], [3.45, 5.14, 28.0], [3.45, 9.76, 27.59], [1.73, 3.26, 27.52], [3.45, 7.41, 26.68], [1.73, 0.91, 26.6], [1.73, 5.54, 26.2], [3.45, 2.65, 25.53], [3.45, 10.27, 24.94], [1.73, 8.28, 24.86], [3.45, 6.05, 24.2], [1.73, 4.06, 24.12], [1.73, 1.32, 23.5], [3.45, 8.8, 22.84], [3.45, 3.03, 22.46], [1.73, 6.95, 22.39], [3.45, 0.7, 21.44], [1.73, 4.57, 21.54], [1.73, 9.18, 20.98], [3.45, 6.32, 20.47], [3.45, 3.57, 19.89], [1.73, 1.7, 19.5], [3.45, 9.74, 19.1], [1.73, 7.61, 18.9], [1.73, 5.0, 18.78]], "largest_force_eV_per_A": 0.021}, "notes_on_the_results": {"warnings": ["Alone, the slab of NbAs has rearranged, moving an atom of Nb by 2.1 Å. Its bare levels are that slab's, and the work is measured against it.", "The new slab is one more start, and not a search of the face's reconstructions, and the second joined cell is one more placing. A lower joined cell would have a higher work, and could have another line-up and dipole. The comparison with measurements had each search's own bare slabs and joined cell, so it doesn't test a work that is found this way.", "The pairs of endings were ranked before this one was started again, and another could come first if it were too. The standard errors don't allow for that."]}, "run_times": ["structure search with the learned potential PET-MAD and D3 (60 atoms): 162 s on 16 vCPUs (AMD EPYC).", "r²SCAN+rVV10 relaxation of a slab in our DFT code, 7 runs (24 to 60 atoms): 54 to 249 s each on 16 vCPUs (Intel Xeon).", "r²SCAN+rVV10 single point of a slab in our DFT code, 7 runs (24 to 60 atoms): 17 to 206 s each on 16 vCPUs (Intel Xeon).", "r²SCAN+rVV10 single point of a slab in our DFT code, 2 runs (60 atoms): 89 to 197 s each on 16 vCPUs (AMD EPYC, Intel Xeon).", "r²SCAN+rVV10 single point of a slab in our DFT code, 3 runs (24 to 36 atoms): 26 to 55 s each on 8 vCPUs (AMD EPYC, Intel Xeon).", "r²SCAN+rVV10 relaxation of a slab in our DFT code (24 atoms): 37 s on 8 vCPUs (AMD EPYC).", "search of a film's placings with the learned potential PET-MAD and D3 (60 atoms): 42 s on 16 vCPUs (Intel Xeon).", "r²SCAN+rVV10 relaxation of a slab in our DFT code (60 atoms): 159 s on 16 vCPUs (AMD EPYC)."]}